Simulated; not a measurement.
{"series": "Permittivity and gap: perovskite SrTiO₃ with 4 M for Sr in 8 formula units, with its cations in a quasi-random order, as a (111) film at −2% biaxial strain", "what_changes": "M", "about": "These values are gathered from the members' own records, and the series may have further members that aren't given here. A pair of members is compared in the methods that have both. The methods disagree on it if two put it in opposite orders, each by more than any stated margin, and it's otherwise too close to tell if one is within that margin. Signs are counted likewise. A percentage is null where the mean size is within the margin. Agreement between methods doesn't show that they're right.", "quantities": [{"quantity": "1000 over the static permittivity normal to the film", "methods_and_checks": ["DFT in VASP at 0 K, in small ordered cells, from structures that the learned potential PET-MAD proposed. Each functional has its own relaxations. A ferroelectric cell's permittivity is that of one frozen domain. So a dopant or strain that makes it more polar can lower it here, and yet raise it at room temperature, by bringing the Curie point nearer. No such permittivity has a check against measurements. Of the checks against measurements that bear on such cells, r²SCAN+rVV10 passed 2 and missed 4, as the members' records say. It missed the check of changes with doping and alloying. A doped cell is one arrangement in one shape of cell, either of which can decide the sign of a change. Undoped SrTiO₃ is slightly ferroelectric here in r²SCAN+rVV10 and PBEsol, but not in the LDA, so a change that undoes this can raise its permittivity. The real crystal isn't polar even when cold, because of its ions' quantum motion, which is left out here."], "members": [{"member": "Ba", "note": "As the cell repeats, its added Ba atoms form an endless network of sites under 4 Å apart. By formal charges, its ions' shifts give a polarisation in µC/cm² of 12.7 in r²SCAN+rVV10, 14.3 in PBEsol and 0 in the LDA. In the LDA a direction is too flat to resolve, so the value may be as low as 0. Its own record lists a doubt.", "r²SCAN+rVV10": 6.8, "PBEsol": 7.5, "LDA": 0.1}, {"member": "Ca", "note": "As the cell repeats, its added Ca atoms form an endless network of sites under 4 Å apart. By formal charges, its ions' shifts give a polarisation in µC/cm² of 2.1 in r²SCAN+rVV10, 6.5 in PBEsol and 6.1 in the LDA. Its own record lists a doubt.", "LDA": 5.0}]}, {"quantity": "1000 over the mean static permittivity", "methods_and_checks": ["DFT in VASP at 0 K, in small ordered cells, from structures that the learned potential PET-MAD proposed. Each functional has its own relaxations. A ferroelectric cell's permittivity is that of one frozen domain. So a dopant or strain that makes it more polar can lower it here, and yet raise it at room temperature, by bringing the Curie point nearer. No such permittivity has a check against measurements. Of the checks against measurements that bear on such cells, r²SCAN+rVV10 passed 2 and missed 4, as the members' records say. It missed the check of changes with doping and alloying. A doped cell is one arrangement in one shape of cell, either of which can decide the sign of a change. Undoped SrTiO₃ is slightly ferroelectric here in r²SCAN+rVV10 and PBEsol, but not in the LDA, so a change that undoes this can raise its permittivity. The real crystal isn't polar even when cold, because of its ions' quantum motion, which is left out here."], "members": [{"member": "Ba", "note": "As the cell repeats, its added Ba atoms form an endless network of sites under 4 Å apart. By formal charges, its ions' shifts give a polarisation in µC/cm² of 12.7 in r²SCAN+rVV10, 14.3 in PBEsol and 0 in the LDA. In the LDA a direction is too flat to resolve, so the value may be as low as 0. Its own record lists a doubt.", "PBEsol": 6.8, "LDA": 0.2}, {"member": "Ca", "note": "As the cell repeats, its added Ca atoms form an endless network of sites under 4 Å apart. By formal charges, its ions' shifts give a polarisation in µC/cm² of 2.1 in r²SCAN+rVV10, 6.5 in PBEsol and 6.1 in the LDA. Its own record lists a doubt."}]}, {"quantity": "the permittivity between fields of ±1 MV/cm normal to the film", "methods_and_checks": ["DFT in VASP at 0 K, in small ordered cells, from structures that the learned potential PET-MAD proposed. Each functional has its own relaxations. Of the checks against measurements that bear on such cells, r²SCAN+rVV10 passed none and missed 1, as the members' records say. A doped cell is one arrangement in one shape of cell, either of which can decide the sign of a change."], "members": [{"member": "Ba", "note": "As the cell repeats, its added Ba atoms form an endless network of sites under 4 Å apart. The field switches it in r²SCAN+rVV10 and PBEsol. Its own record lists a doubt.", "r²SCAN+rVV10": 333.0, "PBEsol": 352.0, "LDA": 285.0}, {"member": "Ca", "note": "As the cell repeats, its added Ca atoms form an endless network of sites under 4 Å apart. The field switches it in every functional. Its own record lists a doubt."}]}, {"quantity": "the gap, in eV", "methods_and_checks": ["DFT in VASP at 0 K, in small ordered cells, from structures that the learned potential PET-MAD proposed. Each functional has its own relaxations, but for the hybrids and any G₀W₀, which are on the r²SCAN+rVV10 structures. Of the checks against measurements that bear on such cells, HSE06 passed 1 and missed none, as the members' records say. A doped cell is one arrangement in one shape of cell, either of which can decide the sign of a change."], "members": [{"member": "Ba", "note": "As the cell repeats, its added Ba atoms form an endless network of sites under 4 Å apart. Its own record lists a doubt.", "r²SCAN+rVV10": 2.36, "PBEsol": 1.97, "LDA": 1.79, "HSE06": 3.46, "dielectric-dependent hybrid": 3.37}, {"member": "Ca", "note": "As the cell repeats, its added Ca atoms form an endless network of sites under 4 Å apart. Its own record lists a doubt.", "r²SCAN+rVV10": 2.57, "PBEsol": 2.2, "LDA": 2.16, "HSE06": 3.7, "dielectric-dependent hybrid": 3.61}], "agreement": {"margin": 0.02, "all methods": {"on_each_member's_sign": {"agree": 2, "disagree": 0}, "on_each_pair's_order": {"agree": 1, "disagree": 0}}, "PBEsol against r²SCAN+rVV10": {"on_each_member's_sign": {"agree": 2, "disagree": 0}, "on_each_pair's_order": {"agree": 1, "disagree": 0}, "mean_difference": -0.38, "mean_absolute_difference_as_percent_of_the_mean_size": 15.4, "mean_absolute_difference_in_changes_between_members_as_percent_of_their_mean_size": 9.5}, "LDA against r²SCAN+rVV10": {"on_each_member's_sign": {"agree": 2, "disagree": 0}, "on_each_pair's_order": {"agree": 1, "disagree": 0}, "mean_difference": -0.49, "mean_absolute_difference_as_percent_of_the_mean_size": 19.9, "mean_absolute_difference_in_changes_between_members_as_percent_of_their_mean_size": 76.2}, "HSE06 against r²SCAN+rVV10": {"on_each_member's_sign": {"agree": 2, "disagree": 0}, "on_each_pair's_order": {"agree": 1, "disagree": 0}, "mean_difference": 1.12, "mean_absolute_difference_as_percent_of_the_mean_size": 45.2, "mean_absolute_difference_in_changes_between_members_as_percent_of_their_mean_size": 14.3}, "dielectric-dependent hybrid against r²SCAN+rVV10": {"on_each_member's_sign": {"agree": 2, "disagree": 0}, "on_each_pair's_order": {"agree": 1, "disagree": 0}, "mean_difference": 1.03, "mean_absolute_difference_as_percent_of_the_mean_size": 41.6, "mean_absolute_difference_in_changes_between_members_as_percent_of_their_mean_size": 14.3}}}]}